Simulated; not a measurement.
{"formula": "Zn3BeSe4", "space_group": "P-43m", "property": "Seebeck coefficient against doping and temperature", "of": {"carriers": "electrons"}, "method": {"name": "Boltzmann equation at a constant relaxation time, on HSE06's bands with spin–orbit coupling, as our own script fitted them to its levels and r²SCAN's", "program": "The DFT code and BoltzTraP2 26.3.1", "known_error": "In our only tests with gaps over 1 eV in r²SCAN, on three oxides and TiCoSb, whose gaps reach 2.2 eV, it fell short of all 14 measured coefficients, typically by a third."}, "notes": ["BoltzTraP2 interpolated the bands from 75 k-points that symmetry leaves distinct, and misses further points near the edges by about 1 meV.", "Each mass is that of one parabolic band with as many electrons and the same conductivity or Seebeck coefficient.", "While one sign of carrier conducts, the coefficient depends on how the relaxation time changes with energy, and not on its length. The second set of values has scattering in proportion to the density of states, which in doped crystals missed measurements by more, nearly always falling short, and sometimes had the wrong sign.", "The highest power factor is sought among the dopings of 10¹⁷ to 10²¹ per cm³ that give the coefficient the carriers' own sign, and leave the Fermi level within 0.5 eV of the gap.", "Doping only moves the Fermi level in the static crystal's bands, which is crude at 10²¹ per cm³. Phonon drag and polarons are left out, and whether the crystal can be so doped or so heated isn't calculated.", "The remaining notes are on the crystal's structure and ground state.", "The gap in r²SCAN is typically 20 to 30% too narrow, by our tests."], "caution": "Some of these results are doubtful; see the notes after them.", "structure": {"cell": {"a": 5.54}, "sites": [["Zn", "3c", 0, 0.5, 0.5], ["Be", "1a", 0, 0, 0], ["Se", "4e", 0.2367, 0.2367, 0.2367]], "relaxed_in": "r²SCAN", "starting_structure": "a calculated one, made by putting other elements into a structure from the Materials Project or the Crystallography Open Database and relaxing it with the learned potential PET-OMat"}, "values": {"net_doping_per_cm3": [1e+18, 1e+19, 1e+20, 1e+21], "seebeck_coefficient_microvolt_per_K": {"300 K": [-263, -100, -26, null], "600 K": [-353, -169, -51, null], "900 K": [-408, -218, -78, null]}, "seebeck_coefficient_with_scattering_by_density_of_states_microvolt_per_K": {"300 K": [-215, -66, -9, null], "600 K": [-300, -122, -19, null], "900 K": [-351, -164, -30, null]}, "conductivity_over_relaxation_time_1e18_per_ohm_m_s": {"300 K": [0.17, 1.6, 12, null], "600 K": [0.16, 1.5, 12, null], "900 K": [0.15, 1.4, 12, null]}, "fermi_level_above_the_conduction_band_bottom_eV": {"300 K": [-0.01, 0.09, 0.41, null], "600 K": [-0.08, 0.07, 0.4, null], "900 K": [-0.17, 0.03, 0.38, null]}, "conductivity_mass_in_electron_masses": {"300 K": [0.17, 0.18, 0.23, null], "600 K": [0.18, 0.19, 0.23, null], "900 K": [0.19, 0.2, 0.24, null]}, "seebeck_mass_in_electron_masses": {"300 K": [0.16, 0.17, 0.18, null], "600 K": [0.17, 0.17, 0.19, null], "900 K": [0.17, 0.17, 0.19, null]}, "highest_power_factor_over_relaxation_time_1e10_W_per_m_K2_s": {"300 K": 1.6, "600 K": 4.5, "900 K": 8.0}, "doping_at_that_power_factor_per_cm3": {"300 K": 6e+18, "600 K": 2e+19, "900 K": 3e+19}, "seebeck_coefficient_at_that_power_factor_microvolt_per_K": {"300 K": -134, "600 K": -135, "900 K": -136}, "gap_of_these_bands_eV": 2.85}, "ground_state": {"method": "r²SCAN", "program": "dft", "energy_above_hull_meV_per_atom": 17, "magnetic_order": "none"}, "notes_on_the_results": {"notes": ["The bands are r²SCAN's, corrected by a fit to HSE06's own levels at 35 k-points. Near the edges the fit misses a point that is left out of it by about 1 meV, on average.", "The bands have a gap of 2.85 eV, against a gap of 2.35 eV in r²SCAN with spin–orbit coupling.", "Within 0.3 eV of their bottom, the conduction bands have minima at Γ (one valley).", "A null Seebeck coefficient at one doping is where the Fermi level would lie over 0.5 eV beyond the gap, which wasn't calculated."]}, "run_times": {"this_property": ["r²SCAN+SOC single point with band energies, 4 runs (8 atoms, 54 k-points): from 12 s (bands at 2 k-points) to 24 s (bands at 19 k-points) on 4 vCPUs (AMD EPYC), summing to 65 s.", "r²SCAN+SOC single point with band energies, 2 runs (8 atoms, 54 k-points): 12 s (bands at 39 k-points) and 17 s (bands at 59 k-points) on 16 vCPUs (AMD EPYC).", "Gaussian-process model of a hybrid's correction to the bands, 3 runs: 1 s each on 4 vCPUs (AMD EPYC), summing to 3 s.", "HSE06+SOC single point with band energies, 2 runs (8 atoms, 3×3×3 k-mesh, light settings): 87 s (bands at 13 k-points) and 2.0 min (bands at 18 k-points) on 16 vCPUs (AMD EPYC).", "BoltzTraP2, band interpolation and Boltzmann transport (8 atoms, 18 bands, 75 irreducible k-points): 7 s on 4 vCPUs (AMD EPYC).", "BoltzTraP2, band interpolation and search for valleys (8 atoms, 18 bands, 75 irreducible k-points): 5 s on 4 vCPUs (AMD EPYC).", "Together these used 69 vCPU-minutes."]}}